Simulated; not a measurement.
{"formula": "MoSi", "space_group": "Pnma", "property": "Bader charges", "method": {"name": "r²SCAN, with Bader's analysis of the density", "program": "our DFT code", "known_error": "In our tests on over 100 crystals, our DFT code's and VASP's mean charges of an element differed by 0.01 e in the median, and by about 0.3 e at most, in perchlorates, where our DFT code's match a calculation with all the electrons."}, "notes": ["A Bader charge is not an oxidation state: in a salt it's usually smaller, and in an alloy it also counts how the atoms share the space.", "Our own script averages the atoms' charges, and gives any maximum of the density on a bond between two like atoms of a non-metal or metalloid to those atoms.", "Electrons between the atoms, as in an electride, count as an atom's unless the density has a maximum there."], "caution": "The crystal's structure or ground state is in some doubt; see the notes after the results.", "structure": {"cell": {"a": 5.732, "b": 4.14, "c": 4.716}, "sites": [["Mo", "4c", 0.1788, 0.25, 0.1496], ["Si", "4c", 0.0485, 0.25, 0.6583]], "relaxed_in": "r²SCAN", "starting_structure": "a calculated one from the Alexandria database"}, "values": {"mean_charges_e": {"Mo": 0.25, "Si": -0.25}, "mean_basin_volumes_Å3": {"Mo": 14.9, "Si": 13.0}}, "ground_state": {"method": "r²SCAN", "program": "our DFT code", "energy_above_hull_meV_per_atom": 86, "magnetic_order": "none"}, "notes_on_the_results": {"notes": ["The remaining notes are on the crystal's structure and ground state.", "Another structure of this formula, one from Alexandria in space group P4/nmm, lies 29 meV per atom below the crystal."]}, "run_times": {"this_property": ["Our DFT code, r²SCAN single point with Bader charges (8 atoms, 840 k-points): 29 s on 4 vCPUs (AMD EPYC)."]}}